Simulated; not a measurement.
{"series": "RuF3* → RuF2* + F*, on the clean faces of conductors", "what_changes": "the face", "about": "These values are gathered from the members' own records, and the series may have further members that aren't given here. A pair of members is compared in the methods that have both. The methods disagree on it if two put it in opposite orders, each by more than any stated margin, and it's otherwise too close to tell if one is within that margin. Signs are counted likewise. A percentage is null where the mean size is within the margin. Agreement between methods doesn't show that they're right.", "quantities": [{"quantity": "the reaction's energy, in eV", "methods_and_checks": ["Plane-wave PAW DFT. rev-vdW-DF2 made the structures and vibrations, from starts that learned potentials proposed, and r²SCAN+rVV10, optB88-vdW and RPBE are single points on those structures. optB88-vdW is close kin to rev-vdW-DF2, so their agreement shows little, and RPBE has no dispersion, so it binds large fragments too weakly. A star marks what is adsorbed. Each fragment is alone in its cell on a clean face, where a film that grows is crowded and rough. Energies are electronic, with no zero-point energy unless they say so. Against 9 binding energies of H, O and small molecules on Ru, Rh and Ir, derived from measurements, the mean absolute error was 0.33 eV (29% of the mean size) in rev-vdW-DF2, 0.49 (43%) in r²SCAN+rVV10, 0.33 (29%) in optB88-vdW and 0.29 (25%) in RPBE. In rev-vdW-DF2, all of them were too strong. RPBE's error is mostly that of NH₃ and two alkanes, which it binds too weakly or not at all. In rev-vdW-DF2, 7 differences between them of over 0.2 eV (0.61 on average) were 25% off, and 100% had the right sign. So rev-vdW-DF2 missed our pass mark (0.2 eV and 25%, with differences under 50% off and 85% right in sign). Trends between faces are barely tested. No measured case had a halogen, a precursor or a large ligand, or was on Mo or a compound. In all 26 whole reactions that were checked against tabulated enthalpies (of metal halides, carbonyls and RuO₄), all four methods put the way from the gaseous precursor to the film too far uphill, by a mean 1.6 to 1.9 eV a molecule (47% to 57% of the mean size). Their spread doesn't show this error, and how it's shared among the steps is unknown."], "members": [{"member": "CsCl-type RuSi(110)", "rev-vdW-DF2": -0.41, "r²SCAN+rVV10": -0.35, "optB88-vdW": -0.52, "RPBE": -0.44}, {"member": "Ru(0001)", "rev-vdW-DF2": 0.01, "r²SCAN+rVV10": 0.03, "optB88-vdW": 0.03, "RPBE": -0.04}, {"member": "RuAl(100)", "rev-vdW-DF2": -1.26, "r²SCAN+rVV10": -1.24, "optB88-vdW": -1.32, "RPBE": -1.26}, {"member": "RuAl(110)", "rev-vdW-DF2": -0.23, "r²SCAN+rVV10": -0.15, "optB88-vdW": -0.28, "RPBE": -0.05}], "agreement": {"margin": 0.05, "all methods but RPBE": {"on_each_member's_sign": {"agree": 3, "disagree": 0, "too_close_to_tell": 1}, "on_each_pair's_order": {"agree": 6, "disagree": 0}}, "all methods": {"on_each_member's_sign": {"agree": 2, "disagree": 0, "too_close_to_tell": 2}, "on_each_pair's_order": {"agree": 5, "disagree": 0, "too_close_to_tell": 1}}, "r²SCAN+rVV10 against rev-vdW-DF2": {"on_each_member's_sign": {"agree": 3, "disagree": 0, "too_close_to_tell": 1}, "on_each_pair's_order": {"agree": 6, "disagree": 0}, "mean_difference": 0.045, "mean_absolute_difference_as_percent_of_the_mean_size": 9.4, "mean_absolute_difference_in_changes_between_members_as_percent_of_their_mean_size": 5.5}, "optB88-vdW against rev-vdW-DF2": {"on_each_member's_sign": {"agree": 3, "disagree": 0, "too_close_to_tell": 1}, "on_each_pair's_order": {"agree": 6, "disagree": 0}, "mean_difference": -0.05, "mean_absolute_difference_as_percent_of_the_mean_size": 12.6, "mean_absolute_difference_in_changes_between_members_as_percent_of_their_mean_size": 10.0}, "RPBE against rev-vdW-DF2": {"on_each_member's_sign": {"agree": 2, "disagree": 0, "too_close_to_tell": 2}, "on_each_pair's_order": {"agree": 5, "disagree": 0, "too_close_to_tell": 1}, "mean_difference": 0.025, "mean_absolute_difference_as_percent_of_the_mean_size": 13.6, "mean_absolute_difference_in_changes_between_members_as_percent_of_their_mean_size": 18.0}}}, {"quantity": "the barrier, as the rise from the reactants to the highest of them, the top and the products, in eV", "methods_and_checks": ["Plane-wave PAW DFT. rev-vdW-DF2 made the structures and vibrations, from starts that learned potentials proposed, and r²SCAN+rVV10, optB88-vdW and RPBE are single points on those structures. optB88-vdW is close kin to rev-vdW-DF2, so their agreement shows little, and RPBE has no dispersion, so it binds large fragments too weakly. A star marks what is adsorbed. Each fragment is alone in its cell on a clean face, where a film that grows is crowded and rough. Energies are electronic, with no zero-point energy unless they say so. Against 15 barriers of small molecules on Ru, Rh, Ir and NiAl, derived from measurements (three are those of functionals that match molecular beams, one of them RPBE), the mean absolute error was 0.41 eV (46% of the mean size) in rev-vdW-DF2, 0.50 (55%) in r²SCAN+rVV10, 0.35 (39%) in optB88-vdW and 0.16 (18%) in RPBE. On average rev-vdW-DF2 put the 7 from the gas 0.56 eV (77%) too low, the 5 splittings on the surface 0.29 eV (31%) too low and the 3 recombinations 0.28 eV (22%) too high. In rev-vdW-DF2, 29 differences between them of over 0.2 eV (0.87 on average) were 58% off, and 86% had the right sign. So rev-vdW-DF2 missed our pass mark (0.2 eV and 25%, with differences under 50% off and 85% right in sign). RPBE met it. Trends between faces are barely tested. No measured case had a halogen, a precursor or a large ligand, or was on Mo or a silicide. In all 26 whole reactions that were checked against tabulated enthalpies (of metal halides, carbonyls and RuO₄), all four methods put the way from the gaseous precursor to the film too far uphill, by a mean 1.6 to 1.9 eV a molecule (47% to 57% of the mean size). Their spread doesn't show this error, and how it's shared among the steps is unknown."]}]}